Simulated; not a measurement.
{"formula": "C9H11NOS", "space_group": "P-1", "property": "effective masses", "method": {"name": "r²SCAN+rVV10 without spin–orbit coupling or phonons, as the bare bands' conductivity masses, averaged over each edge's carriers at 300 K", "program": "The DFT code and BoltzTraP2 26.3.1"}, "notes": ["A carrier's mass is the harmonic mean over directions.", "The distance to the next band is the least at one k-point, among the states within 0.1 eV of the edge.", "A density-of-states mass gives the effective density of states at 300 K, and can lie under the conductivity mass where a band isn't parabolic.", "Coordinates of k are in the reciprocal axes of the conventional cell.", "The remaining notes are on the crystal's structure and ground state.", "In a crystal of molecules, the gap in r²SCAN+rVV10 was typically 35 to 45% narrower than by G₀W₀ in our tests."], "values": {"electron_mass_mₑ": 6.8, "electron_masses_by_direction_mₑ": {"at 18° from the normal to the ac plane": 3.9, "at 11° from [1−11]": 7.9, "at 21° from a": 16}, "electron_density_of_states_mass_mₑ": 8.9, "effective_density_of_conduction_states_at_300_K_per_cm3": 6.7e+20, "conduction_bottom_at": "near k = (−0.12, 0.07, 0.35)", "distance_to_the_next_conduction_band_eV": 0.07, "hole_mass_mₑ": 6.7, "hole_masses_by_direction_mₑ": {"at 20° from [011]": 3.7, "at 12° from [01−1]": 9.1, "at 8° from the normal to the bc plane": 15}, "hole_density_of_states_mass_mₑ": 5.0, "effective_density_of_valence_states_at_300_K_per_cm3": 2.8e+20, "valence_top_at": "zone-boundary point k = (0, 0.5, 0)", "distance_to_the_next_valence_band_eV": 0.11}, "structure": {"cell": {"a": 6.84, "b": 7.84, "c": 9.152, "alpha": 112.22, "beta": 102.69, "gamma": 99.05}, "sites": [["C", "2i", 0.0173, 0.0795, 0.2791], ["C", "2i", 0.0776, 0.3107, 0.6099], ["C", "2i", 0.1086, 0.7168, 0.5081], ["C", "2i", 0.1352, 0.8343, 0.6734], ["C", "2i", 0.1981, 0.1048, 0.3989], ["C", "2i", 0.2273, 0.2187, 0.5646], ["C", "2i", 0.2712, 0.6216, 0.4571], ["C", "2i", 0.2731, 0.5749, 0.8854], ["C", "2i", 0.3792, 0.2648, 0.0734], ["H", "2i", -0.0047, -0.0094, 0.1496], ["H", "2i", -0.0164, 0.4186, 0.8234], ["H", "2i", 0.2081, 0.4663, 0.3932], ["H", "2i", 0.2787, 0.8582, 0.7663], ["H", "2i", 0.3165, 0.0354, 0.3637], ["H", "2i", 0.2645, 0.3049, 0.1362], ["H", "2i", 0.3295, 0.6667, 0.3717], ["H", "2i", 0.3334, 0.2584, 0.9494], ["H", "2i", 0.365, 0.2363, 0.6596], ["H", "2i", 0.4027, 0.6543, 0.564], ["H", "2i", 0.3993, 0.1265, 0.0661], ["O", "2i", 0.4317, 0.5877, 0.8253], ["N", "2i", 0.1061, 0.4318, 0.7783], ["S", "2i", 0.2748, 0.7233, 0.0745]], "relaxed_in": "r²SCAN+rVV10", "starting_structure": "a measured one from the Crystallography Open Database"}, "ground_state": {"method": "r²SCAN+rVV10", "program": "dft", "energy_above_hull_meV_per_atom": 166, "magnetic_order": "none"}, "notes_on_the_results": {"notes": ["The remaining notes are on the crystal's structure and ground state.", "Its volume ends 7% smaller than in the measured structure from which it began. The calculation leaves out thermal and zero-point expansion."], "on_the_method": {"known_error": "We have no test on crystals of molecules or on bands as narrow as its electrons' and holes', whose masses depend strongly on the functional, and whose real carriers often hop as small polarons."}}, "run_times": {"this_property": ["r²SCAN+rVV10 single point with band energies, 6 runs (46 atoms, 36 k-points): from 7 s (bands at 1 k-point) to 33 s (bands at 320 k-points) on 16 vCPUs (AMD EPYC), summing to 2.1 min.", "BoltzTraP2, band interpolation and Boltzmann transport (46 atoms, 5 bands, 584 irreducible k-points): 5 s on 4 vCPUs (Intel Xeon).", "Together these used 33 vCPU-minutes."]}}